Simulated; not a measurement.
{"formula": "KLiSn2Cl6", "space_group": "P1", "property": "effective masses", "method": {"name": "r²SCAN+rVV10 without spin–orbit coupling or phonons, as the bare bands' conductivity masses, averaged over each edge's carriers at 300 K", "program": "The DFT code and BoltzTraP2 26.3.1", "known_error": "In our tests against HSE06 with spin–orbit coupling, r²SCAN's mean masses were 8% off for the electrons of 12 semiconductors and 13% off for the holes of nine, which were mostly too light."}, "notes": ["A carrier's mass is the harmonic mean over directions.", "The distance to the next band is the least at one k-point, among the states within 0.1 eV of the edge.", "Spin–orbit coupling on its heavy atoms can change the masses markedly.", "Coordinates of k are in the reciprocal axes of the conventional cell.", "The remaining notes are on the crystal's structure and ground state.", "The gap of a halide in r²SCAN+rVV10 is typically 25 to 35% too narrow, by our tests."], "caution": "The crystal's structure or ground state is in some doubt; see the notes after the results.", "structure": {"cell": {"a": 6.697, "b": 6.743, "c": 7.599, "alpha": 70.29, "beta": 71.36, "gamma": 64.98}, "sites": [["K", "1a", 0, 0, 0], ["Li", "1a", 0.5147, 0.4331, 0.5368], ["Sn", "1a", 0.1615, 0.2982, 0.2966], ["Sn", "1a", 0.7052, 0.8227, 0.6962], ["Cl", "1a", 0.2423, 0.6229, 0.3212], ["Cl", "1a", 0.4202, 0.1577, 0.8458], ["Cl", "1a", 0.3637, 0.7529, 0.6885], ["Cl", "1a", 0.6789, 0.1064, 0.373], ["Cl", "1a", 0.8434, 0.5844, 0.1308], ["Cl", "1a", 0.8862, 0.322, 0.6199]], "relaxed_in": "r²SCAN+rVV10", "starting_structure": "a calculated one from the Alexandria database"}, "values": {"electron_mass_mₑ": 0.89, "electron_masses_by_direction_mₑ": {"at 13° from [110]": 0.61, "at 12° from [1−10]": 0.7, "at 5° from the normal to the ab plane": 3.6}, "electron_density_of_states_mass_mₑ": 1.1, "effective_density_of_conduction_states_at_300_K_per_cm3": 2.8e+19, "conduction_bottom_at": "zone-boundary point k = (0.5, 0.5, 0)", "distance_to_the_next_conduction_band_eV": 0.46, "hole_mass_mₑ": 1.7, "hole_masses_by_direction_mₑ": {"at 17° from [101]": 1.4, "at 18° from [1−10]": 1.6, "at 7° from [11−1]": 2.4}, "hole_density_of_states_mass_mₑ": 1.6, "effective_density_of_valence_states_at_300_K_per_cm3": 5.3e+19, "valence_top_at": "zone-boundary point k = (0.5, 0.5, 0)", "distance_to_the_next_valence_band_eV": 0.44}, "ground_state": {"method": "r²SCAN+rVV10", "program": "dft", "energy_above_hull_meV_per_atom": 51, "magnetic_order": "none"}, "notes_on_the_results": {"notes": ["The remaining notes are on the crystal's structure and ground state.", "The crystal's relaxation moved far from the starting structure."]}, "run_times": {"this_property": ["r²SCAN+rVV10 single point with band energies, 5 runs (10 atoms, 48 k-points): from 10 s (bands at 281 k-points) to 31 s (bands at 320 k-points) on 16 vCPUs, summing to 83 s.", "BoltzTraP2, band interpolation and Boltzmann transport (10 atoms, 3 bands, 612 irreducible k-points): 6 s on 4 vCPUs (AMD EPYC).", "Together these used 23 vCPU-minutes."]}}